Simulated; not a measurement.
{"formula": "Y2AlVO6", "space_group": "P2_1/c", "property": "refractive index and optical absorption", "method": {"name": "r²SCAN+U by independent particles, moved to HSE06's gap, without excitons, local fields, phonons or spin–orbit coupling", "program": "dft", "known_error": "We have no test on magnets, and in our tests on 54 other crystals with direct gaps over 1.2 eV, it missed the refractive index measured below the gap by 3% on average."}, "notes": ["The onsets share the error of HSE06's gap. In our tests on seven magnetic oxides of Ti or V, HSE06's gap was 0.9 to 2.2 eV wider than the measured one.", "The remaining notes are on the crystal's structure and ground state.", "In our tests on oxides, the gap in r²SCAN with a U missed measured ones by 0.5 eV on average, and was about as often too wide as too narrow.", "r²SCAN+U can choose the wrong magnetic order, or give one to a crystal that really has none."], "caution": "Some of these results are doubtful; see the notes after them.", "structure": {"cell": {"a": 5.244, "b": 5.482, "c": 9.107, "beta": 124.97}, "sites": [["Y", "4e", 0.2314, 0.0631, 0.749], ["Al", "2a", 0, 0, 0], ["V", "2d", 0.5, 0, 0.5], ["O", "4e", 0.1319, 0.211, 0.4459], ["O", "4e", 0.2475, 0.6963, 0.4502], ["O", "4e", 0.3438, 0.0309, 0.2441]], "relaxed_in": "r²SCAN+U (U = 1 eV on V)", "starting_structure": "a calculated one from the Alexandria database"}, "values": {"refractive_index_at_long_wavelengths": 1.99, "electronic_permittivity": 3.94, "refractive_index_at_589_nm": 2.02, "refractive_index_at_589_nm_by_polarisation": {"at 9° from a": 2.01, "nearly perpendicular to the ab plane": 2.02, "along b": 2.03}, "birefringence_at_long_wavelengths": 0.017, "birefringence_at_589_nm": 0.019, "abbe_number": 40, "onset_of_direct_absorption_at_1_per_μm_eV": 3.12, "onset_above_band_gap_eV": 0.05, "onset_of_direct_absorption_at_10_per_μm_eV": 5.39, "direct_absorption_at_589_nm_per_μm": 0, "efficiency_of_an_ideal_solar_cell_0.5_μm_thick_by_direct_absorption_percent": 1.5}, "ground_state": {"method": "r²SCAN+U", "program": "dft", "energy_above_hull_meV_per_atom": 6, "magnetic_order": "antiferromagnetic", "kind_of_order_is_decided_in_this_method": false}, "notes_on_the_results": {"notes": ["Every transition is moved up by 1.55 eV, which makes the least direct gap 3.10 eV, as in HSE06. The band gap in HSE06 is 3.07 eV, and without phonons nothing is absorbed between the two.", "The transition across r²SCAN+U's least direct gap is forbidden or nearly so: its Kane energy 2|p|²/m is under 0.01 eV. No transition at that point up to 3.0 eV higher has a mean Kane energy of 1 eV.", "The polarisations' onsets lie close together: their spread, from where one reaches 1 per μm to where all do, is 0.03 eV.", "Up to 10 eV, the mean ε₂, smoothed, has peaks of 1.1 at 5.5 eV, 1.5 at 6.7 eV and 6.3 at 9.6 eV.", "Sunlight (AM1.5G) offers 1.5 mA/cm² above the band gap of 3.07 eV, of which a film 500 nm thick on a mirror, with no reflection at its front, absorbs 0.6. With only the radiative loss of a perfect absorber with that gap, a film's efficiency would be 1.5%. That is as uncertain as the absorption near the edge.", "The shift exceeds the gap that it corrects, so the strength of the absorption near the edge is uncertain. Where that absorption is strong, the index is uncertain too, even at long wavelengths. In a magnet one shift for all transitions is crude, and those within an ion's own shell, which colour many such crystals, are missing.", "The remaining notes are on the crystal's structure and ground state.", "The magnetic order is undecided, since the lowest states are too close to rank with confidence.", "The gap depends on the order: in r²SCAN+U and on the same k-points, another state, with a net moment of 2.0 μB per formula unit, has a gap that is 0.19 eV narrower."]}, "run_times": {"this_property": ["HSE06 single point with band energies (40 atoms, 16 k-points, bands at 6 k-points, spin-polarised): 3.8 min on 16 vCPUs (AMD EPYC).", "r²SCAN+U single point with independent-particle optics, 2 runs (40 atoms, 96 k-points, spin-polarised): 2.5 min (1 k-point for the optics, 113 empty bands) and 90 min (161 empty bands) on 16 vCPUs (AMD EPYC).", "Together these used 26 vCPU-hours."]}}